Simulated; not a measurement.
{"series": "Ions by the loss of OSiH3 from MMe(OSiH3), in the gas", "what_changes": "the central atom, M", "about": "These values are gathered from the members' own records, and the series may have further members that aren't given here. A pair of members is compared in the methods that have both. The methods disagree on it if two put it in opposite orders, each by more than any stated margin, and it's otherwise too close to tell if one is within that margin. Signs are counted likewise. A percentage is null where the mean size is within the margin. Agreement between methods doesn't show that they're right.", "quantities": [{"quantity": "the threshold at 0 K of dissociative attachment, with the electron on what is lost, in eV", "methods_and_checks": ["A threshold is the least energy that an electron has to bring for the parts at rest, with no barrier or resonance calculated, and a negative one means that the step gives out energy. Single points in PySCF, in a triple-zeta basis with diffuse functions (quadruple zeta for CCSD(T)), on ωB97X-D3(BJ) structures, with a shared spin–orbit shift and, unless the value is vertical, zero-point energy. A member may never have been made. Each ion has the lowest form that any start reached. Other isomers weren't searched for, and may lie lower. Thresholds of attachment aren't checked against measurements."], "members": [{"member": "e⁻ + ZnMe(OSiH3) → ZnMe + SiH3O⁻", "ωB97M-V": 1.5, "PBE0-D3(BJ)": 1.43, "r²SCAN-D4": 1.41, "B2GP-PLYP-D3(BJ)": 1.55, "CCSD(T)": 1.64}, {"member": "e⁻ + AlMe(OSiH3) → AlMe + SiH3O⁻", "ωB97M-V": 0.93, "PBE0-D3(BJ)": 1.17, "r²SCAN-D4": 1.31, "B2GP-PLYP-D3(BJ)": 1.17, "CCSD(T)": 1.03}, {"member": "e⁻ + GaMe(OSiH3) → GaMe + SiH3O⁻", "ωB97M-V": -0.11, "PBE0-D3(BJ)": 0.04, "r²SCAN-D4": 0.12, "B2GP-PLYP-D3(BJ)": 0.07, "CCSD(T)": -0.06}, {"member": "e⁻ + InMe(OSiH3) → InMe + SiH3O⁻", "ωB97M-V": -0.45, "PBE0-D3(BJ)": -0.37, "r²SCAN-D4": -0.28, "B2GP-PLYP-D3(BJ)": -0.39, "CCSD(T)": -0.47}, {"member": "e⁻ + SiMe(OSiH3) → SiMe + SiH3O⁻", "ωB97M-V": 2.26, "PBE0-D3(BJ)": 2.11, "r²SCAN-D4": 2.06, "B2GP-PLYP-D3(BJ)": 2.23, "CCSD(T)": 2.19}], "agreement": {"margin": 0.05, "all methods": {"on_each_member's_sign": {"agree": 4, "disagree": 1}, "on_each_pair's_order": {"agree": 10, "disagree": 0}}, "PBE0-D3(BJ) against ωB97M-V": {"on_each_member's_sign": {"agree": 4, "disagree": 0, "too_close_to_tell": 1}, "on_each_pair's_order": {"agree": 10, "disagree": 0}, "mean_difference": 0.05, "mean_absolute_difference_as_percent_of_the_mean_size": 13.1, "mean_absolute_difference_in_changes_between_members_as_percent_of_their_mean_size": 14.2}, "r²SCAN-D4 against ωB97M-V": {"on_each_member's_sign": {"agree": 4, "disagree": 1}, "on_each_pair's_order": {"agree": 10, "disagree": 0}, "mean_difference": 0.098, "mean_absolute_difference_as_percent_of_the_mean_size": 20.4, "mean_absolute_difference_in_changes_between_members_as_percent_of_their_mean_size": 21.1}, "B2GP-PLYP-D3(BJ) against ωB97M-V": {"on_each_member's_sign": {"agree": 4, "disagree": 1}, "on_each_pair's_order": {"agree": 10, "disagree": 0}, "mean_difference": 0.1, "mean_absolute_difference_as_percent_of_the_mean_size": 10.7, "mean_absolute_difference_in_changes_between_members_as_percent_of_their_mean_size": 9.5}, "CCSD(T) against ωB97M-V": {"on_each_member's_sign": {"agree": 5, "disagree": 0}, "on_each_pair's_order": {"agree": 10, "disagree": 0}, "mean_difference": 0.04, "mean_absolute_difference_as_percent_of_the_mean_size": 7.2, "mean_absolute_difference_in_changes_between_members_as_percent_of_their_mean_size": 7.7}}}, {"quantity": "the threshold at 0 K of dissociative ionisation, in eV", "methods_and_checks": ["A threshold is the least energy that an electron has to bring for the parts at rest, with no barrier or resonance calculated, and a negative one means that the step gives out energy. Single points in PySCF, in a triple-zeta basis with diffuse functions (quadruple zeta for CCSD(T)), on ωB97X-D3(BJ) structures, with a shared spin–orbit shift and, unless the value is vertical, zero-point energy. A member may never have been made. Each ion has the lowest form that any start reached. Other isomers weren't searched for, and may lie lower. The check that follows covers only the members that are marked as within it. On 16 measured thresholds of dissociative ionisation (of halomethanes, three hydrides and three carbonyls), ωB97M-V is off by a mean of 0.25 eV (2.1%), which passes the limit of 3% that was set beforehand, as do its trends."], "members": [{"member": "e⁻ + ZnMe(OSiH3) → ZnMe⁺ + SiH3O + 2 e⁻", "ωB97M-V": 11.91, "PBE0-D3(BJ)": 11.79, "r²SCAN-D4": 11.94, "B2GP-PLYP-D3(BJ)": 11.99, "CCSD(T)": 12.14}, {"member": "e⁻ + AlMe(OSiH3) → AlMe⁺ + SiH3O + 2 e⁻", "ωB97M-V": 11.83, "PBE0-D3(BJ)": 11.87, "r²SCAN-D4": 11.95, "B2GP-PLYP-D3(BJ)": 12.05, "CCSD(T)": 12.14}, {"member": "e⁻ + GaMe(OSiH3) → GaMe⁺ + SiH3O + 2 e⁻", "ωB97M-V": 10.87, "PBE0-D3(BJ)": 10.81, "r²SCAN-D4": 10.93, "B2GP-PLYP-D3(BJ)": 11.03, "CCSD(T)": 11.09}, {"member": "e⁻ + InMe(OSiH3) → InMe⁺ + SiH3O + 2 e⁻", "ωB97M-V": 10.12, "PBE0-D3(BJ)": 9.98, "r²SCAN-D4": 10.06, "B2GP-PLYP-D3(BJ)": 10.14, "CCSD(T)": 10.21}, {"member": "e⁻ + SiMe(OSiH3) → SiMe⁺ + SiH3O + 2 e⁻", "ωB97M-V": 12.21, "PBE0-D3(BJ)": 12.26, "r²SCAN-D4": 12.31, "B2GP-PLYP-D3(BJ)": 12.39, "CCSD(T)": 12.46}], "agreement": {"margin": 0.05, "all methods": {"on_each_member's_sign": {"agree": 5, "disagree": 0}, "on_each_pair's_order": {"agree": 9, "disagree": 1}}, "PBE0-D3(BJ) against ωB97M-V": {"on_each_member's_sign": {"agree": 5, "disagree": 0}, "on_each_pair's_order": {"agree": 9, "disagree": 1}, "mean_difference": -0.046, "mean_absolute_difference_as_percent_of_the_mean_size": 0.7, "mean_absolute_difference_in_changes_between_members_as_percent_of_their_mean_size": 10.3}, "r²SCAN-D4 against ωB97M-V": {"on_each_member's_sign": {"agree": 5, "disagree": 0}, "on_each_pair's_order": {"agree": 9, "disagree": 0, "too_close_to_tell": 1}, "mean_difference": 0.05, "mean_absolute_difference_as_percent_of_the_mean_size": 0.6, "mean_absolute_difference_in_changes_between_members_as_percent_of_their_mean_size": 8.2}, "B2GP-PLYP-D3(BJ) against ωB97M-V": {"on_each_member's_sign": {"agree": 5, "disagree": 0}, "on_each_pair's_order": {"agree": 9, "disagree": 1}, "mean_difference": 0.132, "mean_absolute_difference_as_percent_of_the_mean_size": 1.2, "mean_absolute_difference_in_changes_between_members_as_percent_of_their_mean_size": 9.6}, "CCSD(T) against ωB97M-V": {"on_each_member's_sign": {"agree": 5, "disagree": 0}, "on_each_pair's_order": {"agree": 9, "disagree": 0, "too_close_to_tell": 1}, "mean_difference": 0.22, "mean_absolute_difference_as_percent_of_the_mean_size": 1.9, "mean_absolute_difference_in_changes_between_members_as_percent_of_their_mean_size": 9.0}}}, {"quantity": "the threshold at 0 K of dissociative attachment, with the electron on what remains, in eV", "methods_and_checks": ["A threshold is the least energy that an electron has to bring for the parts at rest, with no barrier or resonance calculated, and a negative one means that the step gives out energy. Single points in PySCF, in a triple-zeta basis with diffuse functions (quadruple zeta for CCSD(T)), on ωB97X-D3(BJ) structures, with a shared spin–orbit shift and, unless the value is vertical, zero-point energy. A member may never have been made. Each ion has the lowest form that any start reached. Other isomers weren't searched for, and may lie lower. Thresholds of attachment aren't checked against measurements."], "members": [{"member": "e⁻ + ZnMe(OSiH3) → ZnMe⁻ + SiH3O", "ωB97M-V": 3.85, "PBE0-D3(BJ)": 3.74, "r²SCAN-D4": 3.77, "B2GP-PLYP-D3(BJ)": 3.99, "CCSD(T)": 4.05}, {"member": "e⁻ + InMe(OSiH3) → InMe⁻ + SiH3O", "ωB97M-V": 2.61, "PBE0-D3(BJ)": 2.47, "r²SCAN-D4": 2.51, "B2GP-PLYP-D3(BJ)": 2.71, "CCSD(T)": 2.64}, {"member": "e⁻ + SiMe(OSiH3) → SiMe⁻ + SiH3O", "ωB97M-V": 4.72, "PBE0-D3(BJ)": 4.27, "r²SCAN-D4": 4.14, "B2GP-PLYP-D3(BJ)": 4.69, "CCSD(T)": 4.62}], "agreement": {"margin": 0.05, "all methods": {"on_each_member's_sign": {"agree": 3, "disagree": 0}, "on_each_pair's_order": {"agree": 3, "disagree": 0}}, "PBE0-D3(BJ) against ωB97M-V": {"on_each_member's_sign": {"agree": 3, "disagree": 0}, "on_each_pair's_order": {"agree": 3, "disagree": 0}, "mean_difference": -0.233, "mean_absolute_difference_as_percent_of_the_mean_size": 6.3, "mean_absolute_difference_in_changes_between_members_as_percent_of_their_mean_size": 16.1}, "r²SCAN-D4 against ωB97M-V": {"on_each_member's_sign": {"agree": 3, "disagree": 0}, "on_each_pair's_order": {"agree": 3, "disagree": 0}, "mean_difference": -0.253, "mean_absolute_difference_as_percent_of_the_mean_size": 6.8, "mean_absolute_difference_in_changes_between_members_as_percent_of_their_mean_size": 23.7}, "B2GP-PLYP-D3(BJ) against ωB97M-V": {"on_each_member's_sign": {"agree": 3, "disagree": 0}, "on_each_pair's_order": {"agree": 3, "disagree": 0}, "mean_difference": 0.07, "mean_absolute_difference_as_percent_of_the_mean_size": 2.4, "mean_absolute_difference_in_changes_between_members_as_percent_of_their_mean_size": 8.1}, "CCSD(T) against ωB97M-V": {"on_each_member's_sign": {"agree": 3, "disagree": 0}, "on_each_pair's_order": {"agree": 3, "disagree": 0}, "mean_difference": 0.0433, "mean_absolute_difference_as_percent_of_the_mean_size": 3.0, "mean_absolute_difference_in_changes_between_members_as_percent_of_their_mean_size": 14.2}}}]}